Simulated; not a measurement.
{"series": "On surfaces of ZrF₄, SnCl₄ hands one Cl to a metal atom, and leaves with one of the surface's halogen atoms", "what_changes": "the face or the site", "about": "These values are gathered from the members' own records, and the series may have further members that aren't given here. A pair of members is compared in the methods that have both. The methods disagree on it if two put it in opposite orders, each by more than any stated margin, and it's otherwise too close to tell if one is within that margin. Signs are counted likewise. A percentage is null where the mean size is within the margin. Agreement between methods doesn't show that they're right.", "quantities": [{"quantity": "the barrier from the lowest earlier minimum on the surface to the saddle, in eV", "methods_and_checks": ["A model of a step in thermal atomic layer etching. Materials and reagents are varied systematically, so this pair needn't be a known or workable etch. A star marks what is bound to the surface. Each gas is the one written molecule, though some would condense or form dimers, as those of Al and Ga do strongly. Plane-wave PAW DFT on slabs in the DFT code, with no zero-point terms. A learned potential proposed the structures, r²SCAN+rVV10 converged them, and any other method is a single point on those. This sort missed our check against the temperatures at which chlorosilanes begin to exchange Cl for F on fluoride powders, which tests only an order. Over 14 cases, the path's highest point over the free reagent in r²SCAN+rVV10 put 16 of 22 like pairs (73%) in the measured order, where the mark was 75% and chance gives 50%. No other reagent or sort of surface was tested. Si(CH₃)₄, which doesn't react, lay above SiCl₄ on 5 of the 5 fluorides that have both values, where the mark was 5 of 6. No single step's measured barrier was found. RPBE has no dispersion term, so can put a state that dispersion binds, as it does a large adsorbed molecule, far too high. The methods' agreement is therefore also counted without it. A search with twice the effort and another seed led DFT to a highest saddle or a product over 0.1 eV lower in 8 of 28 repeated cases (by up to 1.19 eV), and to another sort of outcome in 3. On bare oxides alone, it found a lower one in 4 of 7. "], "members": [{"member": "β-ZrF₄(-111)", "note": "F* + SnCl₄ → Cl* + SnFCl₃. Sn goes to a terminal F of the same Zr atom. In r²SCAN+rVV10 this path's own products lie 0.6 eV above the saddle. DFT also followed a path whose top lies 0.11 eV lower. In r²SCAN+rVV10 another proposed path, which the kept run didn't follow, has a saddle 0.2 eV lower. Its own record lists a doubt. Its saddle is very loose, or another motion's.", "r²SCAN+rVV10": 0.59, "HSE06-D3(BJ)": 0.75, "rev-vdW-DF2": 0.73, "RPBE": 0.82, "ωB97M-V": 0.65}, {"member": "β-ZrF₄(100)", "note": "F* + SnCl₄ → Cl* + SnFCl₃. Sn goes to a terminal F of the same Zr atom. The Sn–F bond is already made at the path's start, and its forming may have a barrier. In r²SCAN+rVV10 this path's own products lie 0.8 eV above the saddle.", "r²SCAN+rVV10": 0.48, "HSE06-D3(BJ)": 0.5, "rev-vdW-DF2": 0.5, "RPBE": 0.45, "ωB97M-V": 0.49}, {"member": "β-ZrF₄(100) with one added ZrF₄ unit", "note": "F* + SnCl₄ → Cl* + SnFCl₃. Sn goes to a terminal F of the same Zr atom. The Sn–F bond is already made at the path's start, and its forming may have a barrier. In r²SCAN+rVV10 this path's own products lie 1.2 eV above the saddle. Its path's highest saddle is another motion's."}], "agreement": {"margin": 0.03, "all methods but RPBE": {"on_each_member's_sign": {"agree": 2, "disagree": 0}, "on_each_pair's_order": {"agree": 1, "disagree": 0}}, "all methods": {"on_each_member's_sign": {"agree": 2, "disagree": 0}, "on_each_pair's_order": {"agree": 1, "disagree": 0}}, "HSE06-D3(BJ) against r²SCAN+rVV10": {"on_each_member's_sign": {"agree": 2, "disagree": 0}, "on_each_pair's_order": {"agree": 1, "disagree": 0}, "mean_difference": 0.09, "mean_absolute_difference_as_percent_of_the_mean_size": 16.8, "mean_absolute_difference_in_changes_between_members_as_percent_of_their_mean_size": 127.3}, "rev-vdW-DF2 against r²SCAN+rVV10": {"on_each_member's_sign": {"agree": 2, "disagree": 0}, "on_each_pair's_order": {"agree": 1, "disagree": 0}, "mean_difference": 0.08, "mean_absolute_difference_as_percent_of_the_mean_size": 15.0, "mean_absolute_difference_in_changes_between_members_as_percent_of_their_mean_size": 109.1}, "ωB97M-V against r²SCAN+rVV10": {"on_each_member's_sign": {"agree": 2, "disagree": 0}, "on_each_pair's_order": {"agree": 1, "disagree": 0}, "mean_difference": 0.035, "mean_absolute_difference_as_percent_of_the_mean_size": 6.5, "mean_absolute_difference_in_changes_between_members_as_percent_of_their_mean_size": 45.5}, "RPBE against r²SCAN+rVV10": {"on_each_member's_sign": {"agree": 2, "disagree": 0}, "on_each_pair's_order": {"agree": 1, "disagree": 0}, "mean_difference": 0.1, "mean_absolute_difference_as_percent_of_the_mean_size": 24.3, "mean_absolute_difference_in_changes_between_members_as_percent_of_their_mean_size": 236.4}}}, {"quantity": "the largest rise on the whole way from the reactants to the products, any desorption included, in eV", "methods_and_checks": ["A model of a step in thermal atomic layer etching. Materials and reagents are varied systematically, so this pair needn't be a known or workable etch. A star marks what is bound to the surface. Each gas is the one written molecule, though some would condense or form dimers, as those of Al and Ga do strongly. Plane-wave PAW DFT on slabs in the DFT code, with no zero-point terms. A learned potential proposed the structures, r²SCAN+rVV10 converged them, and any other method is a single point on those. This sort missed our check against the temperatures at which chlorosilanes begin to exchange Cl for F on fluoride powders, which tests only an order. Over 14 cases, the path's highest point over the free reagent in r²SCAN+rVV10 put 16 of 22 like pairs (73%) in the measured order, where the mark was 75% and chance gives 50%. No other reagent or sort of surface was tested. Si(CH₃)₄, which doesn't react, lay above SiCl₄ on 5 of the 5 fluorides that have both values, where the mark was 5 of 6. No single step's measured barrier was found. RPBE has no dispersion term, so can put a state that dispersion binds, as it does a large adsorbed molecule, far too high. The methods' agreement is therefore also counted without it. A search with twice the effort and another seed led DFT to a highest saddle or a product over 0.1 eV lower in 8 of 28 repeated cases (by up to 1.19 eV), and to another sort of outcome in 3. On bare oxides alone, it found a lower one in 4 of 7. "], "members": [{"member": "β-ZrF₄(-111)", "note": "F* + SnCl₄ → Cl* + SnFCl₃. Sn goes to a terminal F of the same Zr atom. In r²SCAN+rVV10 this path's own products lie 0.6 eV above the saddle. DFT also followed a path whose top lies 0.11 eV lower. In r²SCAN+rVV10 another proposed path, which the kept run didn't follow, has a saddle 0.2 eV lower. Its own record lists a doubt.", "r²SCAN+rVV10": 1.15, "HSE06-D3(BJ)": 1.27, "rev-vdW-DF2": 1.04, "RPBE": 1.47, "ωB97M-V": 1.23}, {"member": "β-ZrF₄(100)", "note": "F* + SnCl₄ → Cl* + SnFCl₃. Sn goes to a terminal F of the same Zr atom. The Sn–F bond is already made at the path's start, and its forming may have a barrier. In r²SCAN+rVV10 this path's own products lie 0.8 eV above the saddle.", "r²SCAN+rVV10": 1.31, "HSE06-D3(BJ)": 1.28, "rev-vdW-DF2": 1.04, "RPBE": 1.14, "ωB97M-V": 1.35}, {"member": "β-ZrF₄(100) with one added ZrF₄ unit", "note": "F* + SnCl₄ → Cl* + SnFCl₃. Sn goes to a terminal F of the same Zr atom. The Sn–F bond is already made at the path's start, and its forming may have a barrier. In r²SCAN+rVV10 this path's own products lie 1.2 eV above the saddle. Its starting surface lies 0.1 eV above its lowest form. Its own record lists a doubt.", "r²SCAN+rVV10": 1.54, "HSE06-D3(BJ)": 1.28, "rev-vdW-DF2": 0.96, "RPBE": 1.31, "ωB97M-V": 1.48}], "agreement": {"margin": 0.03, "all methods but RPBE": {"on_each_member's_sign": {"agree": 3, "disagree": 0}, "on_each_pair's_order": {"agree": 0, "disagree": 2, "too_close_to_tell": 1}}, "all methods": {"on_each_member's_sign": {"agree": 3, "disagree": 0}, "on_each_pair's_order": {"agree": 0, "disagree": 3}}, "HSE06-D3(BJ) against r²SCAN+rVV10": {"on_each_member's_sign": {"agree": 3, "disagree": 0}, "on_each_pair's_order": {"agree": 0, "disagree": 0, "too_close_to_tell": 3}, "mean_difference": -0.0567, "mean_absolute_difference_as_percent_of_the_mean_size": 10.3, "mean_absolute_difference_in_changes_between_members_as_percent_of_their_mean_size": 97.4}, "rev-vdW-DF2 against r²SCAN+rVV10": {"on_each_member's_sign": {"agree": 3, "disagree": 0}, "on_each_pair's_order": {"agree": 0, "disagree": 2, "too_close_to_tell": 1}, "mean_difference": -0.32, "mean_absolute_difference_as_percent_of_the_mean_size": 24.0, "mean_absolute_difference_in_changes_between_members_as_percent_of_their_mean_size": 120.5}, "ωB97M-V against r²SCAN+rVV10": {"on_each_member's_sign": {"agree": 3, "disagree": 0}, "on_each_pair's_order": {"agree": 3, "disagree": 0}, "mean_difference": 0.02, "mean_absolute_difference_as_percent_of_the_mean_size": 4.5, "mean_absolute_difference_in_changes_between_members_as_percent_of_their_mean_size": 35.9}, "RPBE against r²SCAN+rVV10": {"on_each_member's_sign": {"agree": 3, "disagree": 0}, "on_each_pair's_order": {"agree": 1, "disagree": 2}, "mean_difference": -0.0267, "mean_absolute_difference_as_percent_of_the_mean_size": 18.0, "mean_absolute_difference_in_changes_between_members_as_percent_of_their_mean_size": 141.0}}}, {"quantity": "the saddle's energy from the gas, in eV", "methods_and_checks": ["A model of a step in thermal atomic layer etching. Materials and reagents are varied systematically, so this pair needn't be a known or workable etch. A star marks what is bound to the surface. Each gas is the one written molecule, though some would condense or form dimers, as those of Al and Ga do strongly. Plane-wave PAW DFT on slabs in the DFT code, with no zero-point terms. A learned potential proposed the structures, r²SCAN+rVV10 converged them, and any other method is a single point on those. This sort missed our check against the temperatures at which chlorosilanes begin to exchange Cl for F on fluoride powders, which tests only an order. Over 14 cases, the path's highest point over the free reagent in r²SCAN+rVV10 put 16 of 22 like pairs (73%) in the measured order, where the mark was 75% and chance gives 50%. No other reagent or sort of surface was tested. Si(CH₃)₄, which doesn't react, lay above SiCl₄ on 5 of the 5 fluorides that have both values, where the mark was 5 of 6. No single step's measured barrier was found. RPBE has no dispersion term, so can put a state that dispersion binds, as it does a large adsorbed molecule, far too high. The methods' agreement is therefore also counted without it. A search with twice the effort and another seed led DFT to a highest saddle or a product over 0.1 eV lower in 8 of 28 repeated cases (by up to 1.19 eV), and to another sort of outcome in 3. On bare oxides alone, it found a lower one in 4 of 7. "], "members": [{"member": "β-ZrF₄(-111)", "note": "F* + SnCl₄ → Cl* + SnFCl₃. Sn goes to a terminal F of the same Zr atom. In r²SCAN+rVV10 this path's own products lie 0.6 eV above the saddle. DFT also followed a path whose top lies 0.11 eV lower. In r²SCAN+rVV10 another proposed path, which the kept run didn't follow, has a saddle 0.2 eV lower. Its own record lists a doubt. Its saddle is very loose, or another motion's.", "r²SCAN+rVV10": 0.04, "HSE06-D3(BJ)": 0.11, "rev-vdW-DF2": 0.31, "RPBE": 1.15, "ωB97M-V": 0.07}, {"member": "β-ZrF₄(100)", "note": "F* + SnCl₄ → Cl* + SnFCl₃. Sn goes to a terminal F of the same Zr atom. The Sn–F bond is already made at the path's start, and its forming may have a barrier. In r²SCAN+rVV10 this path's own products lie 0.8 eV above the saddle.", "r²SCAN+rVV10": -0.25, "HSE06-D3(BJ)": -0.17, "rev-vdW-DF2": 0.06, "RPBE": 1.12, "ωB97M-V": -0.23}, {"member": "β-ZrF₄(100) with one added ZrF₄ unit", "note": "F* + SnCl₄ → Cl* + SnFCl₃. Sn goes to a terminal F of the same Zr atom. The Sn–F bond is already made at the path's start, and its forming may have a barrier. In r²SCAN+rVV10 this path's own products lie 1.2 eV above the saddle. Its path's highest saddle is another motion's."}], "agreement": {"margin": 0.03, "all methods but RPBE": {"on_each_member's_sign": {"agree": 1, "disagree": 1}, "on_each_pair's_order": {"agree": 1, "disagree": 0}}, "all methods": {"on_each_member's_sign": {"agree": 1, "disagree": 1}, "on_each_pair's_order": {"agree": 0, "disagree": 0, "too_close_to_tell": 1}}, "HSE06-D3(BJ) against r²SCAN+rVV10": {"on_each_member's_sign": {"agree": 2, "disagree": 0}, "on_each_pair's_order": {"agree": 1, "disagree": 0}, "mean_difference": 0.075, "mean_absolute_difference_as_percent_of_the_mean_size": 51.7, "mean_absolute_difference_in_changes_between_members_as_percent_of_their_mean_size": 3.4}, "rev-vdW-DF2 against r²SCAN+rVV10": {"on_each_member's_sign": {"agree": 1, "disagree": 1}, "on_each_pair's_order": {"agree": 1, "disagree": 0}, "mean_difference": 0.29, "mean_absolute_difference_as_percent_of_the_mean_size": 200.0, "mean_absolute_difference_in_changes_between_members_as_percent_of_their_mean_size": 13.8}, "ωB97M-V against r²SCAN+rVV10": {"on_each_member's_sign": {"agree": 2, "disagree": 0}, "on_each_pair's_order": {"agree": 1, "disagree": 0}, "mean_difference": 0.025, "mean_absolute_difference_as_percent_of_the_mean_size": 17.2, "mean_absolute_difference_in_changes_between_members_as_percent_of_their_mean_size": 3.4}, "RPBE against r²SCAN+rVV10": {"on_each_member's_sign": {"agree": 1, "disagree": 1}, "on_each_pair's_order": {"agree": 0, "disagree": 0, "too_close_to_tell": 1}, "mean_difference": 1.24, "mean_absolute_difference_as_percent_of_the_mean_size": 855.2, "mean_absolute_difference_in_changes_between_members_as_percent_of_their_mean_size": 89.7}}}, {"quantity": "the adsorption energy, in eV", "methods_and_checks": ["A model of a step in thermal atomic layer etching. Materials and reagents are varied systematically, so this pair needn't be a known or workable etch. A star marks what is bound to the surface. Each gas is the one written molecule, though some would condense or form dimers, as those of Al and Ga do strongly. Plane-wave PAW DFT on slabs in the DFT code, with no zero-point terms. A learned potential proposed the structures, r²SCAN+rVV10 converged them, and any other method is a single point on those. This sort missed our check against the temperatures at which chlorosilanes begin to exchange Cl for F on fluoride powders, which tests only an order. Over 14 cases, the path's highest point over the free reagent in r²SCAN+rVV10 put 16 of 22 like pairs (73%) in the measured order, where the mark was 75% and chance gives 50%. No other reagent or sort of surface was tested. Si(CH₃)₄, which doesn't react, lay above SiCl₄ on 5 of the 5 fluorides that have both values, where the mark was 5 of 6. No single step's measured barrier was found. RPBE has no dispersion term, so can put a state that dispersion binds, as it does a large adsorbed molecule, far too high. The methods' agreement is therefore also counted without it. A search with twice the effort and another seed led DFT to a highest saddle or a product over 0.1 eV lower in 8 of 28 repeated cases (by up to 1.19 eV), and to another sort of outcome in 3. On bare oxides alone, it found a lower one in 4 of 7. "], "members": [{"member": "β-ZrF₄(-111)", "note": "F* + SnCl₄ → Cl* + SnFCl₃. Its own record lists a doubt.", "r²SCAN+rVV10": -0.56, "HSE06-D3(BJ)": -0.65, "rev-vdW-DF2": -0.42, "RPBE": 0.33, "ωB97M-V": -0.58}, {"member": "β-ZrF₄(100)", "note": "F* + SnCl₄ → Cl* + SnFCl₃. The gas is bound as an adduct, by its Sn to the surface's F.", "r²SCAN+rVV10": -0.73, "HSE06-D3(BJ)": -0.67, "rev-vdW-DF2": -0.43, "RPBE": 0.67, "ωB97M-V": -0.73}, {"member": "β-ZrF₄(100) with one added ZrF₄ unit", "note": "F* + SnCl₄ → Cl* + SnFCl₃. The gas is bound as an adduct, by its Sn to the surface's F. Its starting surface lies 0.1 eV above its lowest form. Its own record lists a doubt.", "r²SCAN+rVV10": -0.94, "HSE06-D3(BJ)": -0.65, "rev-vdW-DF2": -0.34, "RPBE": 1.31, "ωB97M-V": -0.83}], "agreement": {"margin": 0.03, "all methods but RPBE": {"on_each_member's_sign": {"agree": 3, "disagree": 0}, "on_each_pair's_order": {"agree": 0, "disagree": 2, "too_close_to_tell": 1}}, "all methods": {"on_each_member's_sign": {"agree": 0, "disagree": 3}, "on_each_pair's_order": {"agree": 0, "disagree": 3}}, "HSE06-D3(BJ) against r²SCAN+rVV10": {"on_each_member's_sign": {"agree": 3, "disagree": 0}, "on_each_pair's_order": {"agree": 0, "disagree": 0, "too_close_to_tell": 3}, "mean_difference": 0.0867, "mean_absolute_difference_as_percent_of_the_mean_size": 19.7, "mean_absolute_difference_in_changes_between_members_as_percent_of_their_mean_size": 100.0}, "rev-vdW-DF2 against r²SCAN+rVV10": {"on_each_member's_sign": {"agree": 3, "disagree": 0}, "on_each_pair's_order": {"agree": 0, "disagree": 2, "too_close_to_tell": 1}, "mean_difference": 0.347, "mean_absolute_difference_as_percent_of_the_mean_size": 46.6, "mean_absolute_difference_in_changes_between_members_as_percent_of_their_mean_size": 121.1}, "ωB97M-V against r²SCAN+rVV10": {"on_each_member's_sign": {"agree": 3, "disagree": 0}, "on_each_pair's_order": {"agree": 3, "disagree": 0}, "mean_difference": 0.03, "mean_absolute_difference_as_percent_of_the_mean_size": 5.8, "mean_absolute_difference_in_changes_between_members_as_percent_of_their_mean_size": 34.2}, "RPBE against r²SCAN+rVV10": {"on_each_member's_sign": {"agree": 0, "disagree": 3}, "on_each_pair's_order": {"agree": 0, "disagree": 3}, "mean_difference": 1.51, "mean_absolute_difference_as_percent_of_the_mean_size": 203.6, "mean_absolute_difference_in_changes_between_members_as_percent_of_their_mean_size": 357.9}}}, {"quantity": "the reaction energy, in eV", "methods_and_checks": ["A model of a step in thermal atomic layer etching. Materials and reagents are varied systematically, so this pair needn't be a known or workable etch. A star marks what is bound to the surface. Each gas is the one written molecule, though some would condense or form dimers, as those of Al and Ga do strongly. Plane-wave PAW DFT on slabs in the DFT code, with no zero-point terms. A learned potential proposed the structures, r²SCAN+rVV10 converged them, and any other method is a single point on those. This sort missed our check against the temperatures at which chlorosilanes begin to exchange Cl for F on fluoride powders, which tests only an order. Over 14 cases, the path's highest point over the free reagent in r²SCAN+rVV10 put 16 of 22 like pairs (73%) in the measured order, where the mark was 75% and chance gives 50%. No other reagent or sort of surface was tested. Si(CH₃)₄, which doesn't react, lay above SiCl₄ on 5 of the 5 fluorides that have both values, where the mark was 5 of 6. No single step's measured barrier was found. RPBE has no dispersion term, so can put a state that dispersion binds, as it does a large adsorbed molecule, far too high. The methods' agreement is therefore also counted without it. A search with twice the effort and another seed led DFT to a highest saddle or a product over 0.1 eV lower in 8 of 28 repeated cases (by up to 1.19 eV), and to another sort of outcome in 3. On bare oxides alone, it found a lower one in 4 of 7. "], "members": [{"member": "β-ZrF₄(-111)", "note": "F* + SnCl₄ → Cl* + SnFCl₃. Its own record lists a doubt.", "r²SCAN+rVV10": 0.6, "HSE06-D3(BJ)": 0.62, "rev-vdW-DF2": 0.62, "RPBE": 0.64, "ωB97M-V": 0.65}, {"member": "β-ZrF₄(100)", "note": "F* + SnCl₄ → Cl* + SnFCl₃.", "r²SCAN+rVV10": 0.58, "HSE06-D3(BJ)": 0.61, "rev-vdW-DF2": 0.61, "RPBE": 0.68, "ωB97M-V": 0.63}, {"member": "β-ZrF₄(100) with one added ZrF₄ unit", "note": "F* + SnCl₄ → Cl* + SnFCl₃. The surfaces before and after are each in the lowest form that was found with the ligand on that atom, and not the path's own. Any moves count from a rebuilt surface, 0.06 eV below the prepared one in r²SCAN+rVV10, in which the Zr atom has 6 F as neighbours. r²SCAN+rVV10 chose those forms, and in rev-vdW-DF2, RPBE and HSE06-D3(BJ) the path's own starting surface is lower, and in rev-vdW-DF2, RPBE and HSE06-D3(BJ) the path's own product is lower. Its own record lists a doubt.", "r²SCAN+rVV10": 0.58, "rev-vdW-DF2": 0.61, "RPBE": 0.62, "HSE06-D3(BJ)": 0.61, "ωB97M-V": 0.64}], "agreement": {"margin": 0.03, "all methods but RPBE": {"on_each_member's_sign": {"agree": 3, "disagree": 0}, "on_each_pair's_order": {"agree": 0, "disagree": 0, "too_close_to_tell": 3}}, "all methods": {"on_each_member's_sign": {"agree": 3, "disagree": 0}, "on_each_pair's_order": {"agree": 0, "disagree": 0, "too_close_to_tell": 3}}, "HSE06-D3(BJ) against r²SCAN+rVV10": {"on_each_member's_sign": {"agree": 3, "disagree": 0}, "on_each_pair's_order": {"agree": 0, "disagree": 0, "too_close_to_tell": 3}, "mean_difference": 0.0267, "mean_absolute_difference_as_percent_of_the_mean_size": 4.5, "mean_absolute_difference_in_changes_between_members_as_percent_of_their_mean_size": null}, "rev-vdW-DF2 against r²SCAN+rVV10": {"on_each_member's_sign": {"agree": 3, "disagree": 0}, "on_each_pair's_order": {"agree": 0, "disagree": 0, "too_close_to_tell": 3}, "mean_difference": 0.0267, "mean_absolute_difference_as_percent_of_the_mean_size": 4.5, "mean_absolute_difference_in_changes_between_members_as_percent_of_their_mean_size": null}, "ωB97M-V against r²SCAN+rVV10": {"on_each_member's_sign": {"agree": 3, "disagree": 0}, "on_each_pair's_order": {"agree": 0, "disagree": 0, "too_close_to_tell": 3}, "mean_difference": 0.0533, "mean_absolute_difference_as_percent_of_the_mean_size": 9.1, "mean_absolute_difference_in_changes_between_members_as_percent_of_their_mean_size": null}, "RPBE against r²SCAN+rVV10": {"on_each_member's_sign": {"agree": 3, "disagree": 0}, "on_each_pair's_order": {"agree": 0, "disagree": 0, "too_close_to_tell": 3}, "mean_difference": 0.06, "mean_absolute_difference_as_percent_of_the_mean_size": 10.2, "mean_absolute_difference_in_changes_between_members_as_percent_of_their_mean_size": null}}}]}